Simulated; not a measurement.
{"film": "amorphous InGaZnO₄ (cooled at 270 K/ps)", "defect": "one added H", "method": "Plane-wave PAW DFT in VASP 6.6.1, with the potentials In_d, Ga_d_GW, Zn, O and H, at 450 eV, in a periodic amorphous cell of about 72 metal atoms, made self-consistent at the one k-point (¼, ¼, ¼). Each run begins with a rough one in PBEsol, which in a charged cell gives a BRMIX warning, as it starts from neutral atoms. Every run is a single point at a structure that r²SCAN relaxed in our DFT code, in a cell that a learned potential had quenched. A defect's structure is a minimum from a search about one site. It needn't be the lowest there, nor its charge the stable one. The cell has one defect for about 100 O, and a uniform background cancels any charge. Its O are matched to the perfect film's by the least movement, which also names any vacant site, and a distance from the defect is from the nearest of that site and its H. r²SCAN and LAK are meta-GGAs, and HSE06 is a screened hybrid. A shift is a core electron's binding energy, as XPS sees it, less its element's mean in the perfect cell. An initial-state shift has no hole, and is that of the depth of r²SCAN's 1s level, for the metals too. A shift with the hole comes from the cost in total energy of taking an electron from one atom's O 1s, In 3d, Ga 2p or Zn 2p shell and out of the cell, while the valence electrons relax, without spin, and the atoms and the other core electrons are held. That cost less the 1s level's depth is set against its mean over eight O, or two atoms of that metal, drawn at random from the perfect cell, and the difference is added to the initial-state shift. A defect's cell is aligned with the perfect one on the levels of the half of the atoms that lie furthest from the defect. The atoms described are any hydroxyl's O, the nearest metal to any H on metal and, where electrons are trapped, the nearby metal or pair of metals whose spheres gain most s electrons in r²SCAN. Beside an H, those must also match the metals that hold the electrons in our DFT code. If that leaves no O or no metal, the most changed one is added, which is that within 4 Å whose 1s level the defect moves most, up or down. In, Ga and Zn count as bonded to O within 2.65, 2.35 and 2.5 Å, and to H within 2.45, 2.2 and 2.25, and H to O within 1.3.", "film's_making": "The film is modelled by 8 cubic, periodic and stoichiometric cells of 168 atoms, with no surface and no hydrogen of their own. A learned potential cooled each from a melt, at 270 K/ps from 1,900 to 700 K, at no pressure. r²SCAN relaxed the cells to zero pressure, though a cube keeps a shear stress of about 1 GPa, and aged them: it put a vacancy (neutral, and +2) or a proton at each O, or a hydride beside each metal atom, relaxed, undid that and relaxed again, and kept any form that was over 0.04 eV lower with no O–O or metal–metal bond. A wider search can still find lower ones. A sputtered or ALD film isn't made so, and its structure may differ.", "known_errors": "An initial-state shift can have the wrong sign beside a defect: in our first 450 or so defects, r²SCAN's hole added 0.4 to 1.0 eV at a hydroxyl, and took 0.3 to 1.0 eV from a metal with trapped electrons, 0.2 ± 0.1 from a hydride's metal and 0.1 ± 0.2 from an O beside a vacancy. Beside a charged defect that was alone, with no free carriers, the shifts would be roughly 0.2 eV higher for each positive charge and lower for each negative one, which can be 100% of them, and that isn't added. The few drawn atoms leave the zero of the shifts with a hole unsure by about 0.04 eV, or 8% of a shift of 0.5 eV. In five defects' cells, a cutoff of 600 eV or four k-points moved r²SCAN's shifts by at most 0.01 eV, or 2% of their mean size. Between gases, such shifts were within about 5% of those of PySCF with all electrons, though each metal had only two or three gases. No larger cell was tried, and no second code has repeated a film.", "lab_check": "Against hydroxyls' measured O 1s shifts in eight crystalline hydroxides and oxyhydroxides, r²SCAN's were 14% (0.16 eV) off on average, mostly too small, which passes our bar of 25%. LAK's and HSE06's were 12% off. In amorphous InGaZnO₄, ZnGa₂O₄ and ZnAl₂O₄, seven separations of O 1s from a metal's line, less the same in that metal's own oxide, were 92% (0.23 eV) off in r²SCAN, which misses that bar, though the sources themselves scatter by 0.1 to 0.3 eV. The shifts of metal–metal bonds in GaSe and InSe had the right sign and were 33% too small, but are too few for a test. No shift at a vacancy or a hydride was checked.", "series": "XPS shifts: added H atoms in amorphous InGaZnO₄ (cooled at 270 K/ps)", "cell": {"name": "cell 5, site 114", "atoms_with_no_defect": "In24 Ga24 Zn24 O96", "side_Å": 12.91, "film's_density_g/cm³": 5.75}, "charge": "−1", "hydrogen_is": "a hydroxyl", "atoms_within_4_Å_of_the_defect_or_described_below,_by_their_numbers_in_this_cell,_xyz_in_Å": "H 168: 0.00 0.00 0.00; O 102: -0.71 0.17 -0.63; Ga 45: 0.01 -0.56 -2.41; O 76: 0.96 -1.82 -1.39; Ga 47: -2.46 0.49 0.50; Zn 59: -0.45 2.26 -1.17; O 86: -1.55 0.20 2.08; O 77: 1.29 -0.54 2.31; O 114: 0.29 2.58 0.80; Ga 41: -0.39 -1.20 2.51; O 91: -0.97 -2.40 1.18; Zn 63: 1.33 1.39 2.17; Ga 25: 0.31 -2.94 -0.05; O 116: 0.42 1.21 -2.86; O 85: -2.34 2.22 -0.14; Zn 50: 2.77 -1.49 1.35; O 98: -1.67 -1.28 -2.92; O 107: -3.56 -0.41 -0.63; O 158: 2.95 1.91 1.03; O 163: 1.77 -3.17 1.05; Ga 43: 1.91 3.34 0.31; Zn 57: -1.50 3.36 1.28; Ga 37: -3.02 -1.73 -1.81; In 6: -1.27 4.56 -2.19", "about_this_form": ["In r²SCAN this form's highest filled level lies over the conduction edge or within 0.3 eV of it, so in a larger cell the band may take its electrons.", "The perfect film here is a lower form of the cell, to which the search for this defect led, though the drawn atoms are the first form's.", "Its H is bonded as at charge +1, and metals nearby trap the two further electrons. Except in Ga-rich films with no In, such forms nearly always lie over their site's form at +1 in HSE06, even with the Fermi level at the conduction edge."], "atoms": [{"line": "O 1s of atom 102", "is": "a hydroxyl's O", "neighbours_(and_how_many_O_each_metal_has)": "Ga at 2.05 Å (5 O), Ga at 2.10 Å (5 O), Zn at 2.18 Å (4 O); H at 0.966 Å", "from_the_defect_Å": 0.97, "in_the_perfect_film": "Ga at 1.84 Å (4 O), Ga at 1.89 Å (5 O), Zn at 1.95 Å (5 O)", "moved_from_there_Å": 0.32, "initial-state_shift_in_r²SCAN_eV": 1.04, "of_which_the_change_from_the_perfect_film_eV": 1.47, "shift_with_the_hole_eV": {"r²SCAN": 1.86, "LAK": 1.98, "HSE06": 1.86}}, {"line": "In 3d of atom 6", "is": "a metal with a share of the trapped electrons", "neighbours": "O at 2.16, 2.20, 2.25 and 2.30 Å; nearest metal Zn at 2.64 Å", "from_the_defect_Å": 5.22, "in_the_perfect_film": "O at 2.07, 2.08, 2.15, 2.17 and 2.26 Å; nearest metal Zn at 2.91 Å", "moved_from_there_Å": 0.82, "s_electrons_gained_in_r²SCAN": 0.13, "initial-state_shift_in_r²SCAN_eV": -0.11, "of_which_the_change_from_the_perfect_film_eV": -0.49, "shift_with_the_hole_eV": {"r²SCAN": -0.73, "LAK": -0.76, "HSE06": -0.83}}, {"line": "Zn 2p of atom 59", "is": "a metal with a share of the trapped electrons", "neighbours": "O at 2.13, 2.15, 2.17 and 2.18 Å; nearest metal In at 2.64 Å", "from_the_defect_Å": 2.59, "in_the_perfect_film": "O at 1.95, 1.96, 2.17, 2.27 and 2.29 Å; nearest metal Ga at 2.75 Å", "moved_from_there_Å": 0.56, "s_electrons_gained_in_r²SCAN": 0.06, "initial-state_shift_in_r²SCAN_eV": 0.82, "of_which_the_change_from_the_perfect_film_eV": 0.43, "shift_with_the_hole_eV": {"r²SCAN": 0.2, "LAK": 0.17, "HSE06": 0.12}}], "other_atoms_within_4_Å": {"columns": "the atom (and its neighbours), its distance from the defect in Å, its initial-state shift in r²SCAN, and the change in that from the perfect film, in eV", "rows": ["Ga 45 (5 O) 2.47 0.25 0.33", "O 76 (InGa2) 2.48 0.28 0.21", "Ga 47 (5 O, was 4 O) 2.56 0.20 0.43", "O 86 (Ga3) 2.60 0.47 0.18", "O 77 (GaZn2, was InGaZn2) 2.70 0.25 -0.12", "O 114 (GaZn3) 2.72 0.36 0.51", "Ga 41 (4 O) 2.80 0.01 0.03", "O 91 (InGa2) 2.85 0.13 -0.03", "Zn 63 (4 O) 2.90 0.11 0.18", "Ga 25 (4 O) 2.96 0.05 0.04", "O 116 (In2GaZn) 3.14 0.39 0.17", "O 85 (GaZn3) 3.23 0.12 -0.08", "Zn 50 (4 O) 3.42 -0.25 -0.12", "O 98 (Ga2Zn) 3.60 0.58 -0.01", "O 107 (Ga3, was Ga2) 3.64 0.24 0.32", "O 158 (In2GaZn) 3.66 0.02 0.00", "O 163 (InGaZn, was InGaZn2) 3.78 -0.14 -0.23", "Ga 43 (4 O) 3.86 -0.14 0.04", "Zn 57 (4 O) 3.89 0.38 0.38", "Ga 37 (4 O) 3.93 0.37 0.09"]}, "initial-state_shifts_in_r²SCAN_of_the_cell's_95_O_other_than_a_hydroxyl's": {"mean_change_from_the_perfect_film_of_the_11_within_4_Å_eV": 0.08, "greatest_eV": {"here": 0.72, "at_the_same_sites_in_the_perfect_film": 0.81}, "number_over_+0.8_eV": {"here": 0, "at_the_same_sites_in_the_perfect_film": 1}}, "rough_addition_to_the_shifts_beside_the_defect_if_it_were_alone,_with_no_background_or_free_carriers,_as_a_point_charge_in_the_film's_calculated_static_permittivity_eV": -0.22, "mean_seconds_for_one_hole_on_16_vCPUs,_with_the_last_two_starting_from_r²SCAN's_orbitals": {"the start in PBEsol": 300, "r²SCAN": 474, "LAK": 560, "HSE06": 3077}, "run_times": ["r²SCAN ground state, with core levels and field gradients, in VASP, 2 runs (168 to 169 atoms): 575 to 639 s each on 16 vCPUs (Intel Xeon).", "single points with a core hole in r²SCAN, then LAK, then HSE06, in VASP, 3 runs (169 atoms): 4,216 to 4,549 s each on 16 vCPUs (AMD EPYC).", "LAK ground state, with core levels and field gradients, in VASP (169 atoms): 651 s on 16 vCPUs (Intel Xeon).", "HSE06 ground state, with core levels and field gradients, in VASP (169 atoms): 3,907 s on 16 vCPUs (AMD EPYC)."]}